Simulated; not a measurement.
{"formula": "AgAuGa2O4", "space_group": "P-6m2", "property": "Pockels effect", "method": {"name": "r²SCAN perturbation theory for χ⁽²⁾, the Raman tensors, the Born charges and the vibrations at Γ, in a clamped cell at 0 K and at low optical frequency", "program": "The DFT code, with our own scripts for combining those by Veithen, Gonze and Ghosez's formula", "known_error": "The error of these figures isn't known, since our tests against measurement counted no such run."}, "notes": ["The remaining notes are on the crystal's structure and ground state.", "r²SCAN puts Cu's and Ag's filled d levels too high, so such a compound's gap is typically 0.8 to 1.5 eV too narrow, and can close."], "caution": "Some of these results are doubtful; see the notes after them.", "values": {"largest_r_pm_per_V": null, "largest_n3r_pm_per_V": null, "largest_n3r_over_the_permittivity_along_the_field_pm_per_V": null}, "structure": {"cell": {"a": 2.993, "c": 12.372}, "sites": [["Ag", "1a", 0, 0, 0], ["Au", "1d", "1/3", "2/3", 0.5], ["Ga", "2i", "2/3", "1/3", 0.2507], ["O", "2g", 0, 0, 0.1699], ["O", "2h", "1/3", "2/3", 0.3308]], "relaxed_in": "r²SCAN", "starting_structure": "a calculated one from the Open Quantum Materials Database"}, "ground_state": {"method": "r²SCAN", "program": "dft", "energy_above_hull_meV_per_atom": 4, "magnetic_order": "none"}, "notes_on_the_results": {"notes": ["This run failed a check, so its figures are only in these notes, as calculated, and aren't given as values. In r²SCAN the gap is only 0.08 eV, under our limit of 0.3 eV, below which a response of third order may be far off. In r²SCAN the gap is only 0.08 eV, under our limit of 0.1 eV, below which the response to a field may not be converged.", "The electrons' response keeps r²SCAN's own gap, which is about 0.1 eV on its k-mesh, though a mesh can miss the band edges. The cell is clamped, as above its acoustic resonances, so the part that a piezoelectric strain adds is left out.", "r in pm/V, with its electrons' and its ions' parts in brackets, and x along a and z along c: r₂₂ = −0.20 (−0.25, +0.05), and symmetry gives the rest.", "The largest coefficient for any polarisation of the light and direction of the field is 0.20 pm/V, for light polarised along a and a field at θ = 90° from z and φ = 90° from x. The clamped permittivity along that field is 12.5.", "Of that coefficient, taken as positive, the electrons give +0.25 pm/V and the ions −0.05. The ions' largest parts come from the vibrations at 364 cm⁻¹ (−0.08 pm/V, with its kinetic energy 83% on O and 17% on Ga), 390 cm⁻¹ (+0.05 pm/V, with 91% on O) and 58 cm⁻¹ (−0.03 pm/V, with 67% on Ag and 33% on Au).", "The electrons' refractive index n at low frequency is 2.644 for light polarised across c and 2.338 along it. A field E changes the refractive index n by −n³rE/2.", "The product n³r reaches 3.64 pm/V, for about the same light and field as r.", "The ratio of n³r to the clamped permittivity along the field reaches 0.29 pm/V, for about the same light and field as r.", "Spin–orbit coupling, which this response leaves out, closes the crystal's calculated gap, and if it closes the real one these values don't hold."]}, "run_times": {"this_property": ["r²SCAN DFPT Raman tensors and χ⁽²⁾ with their ground state (8 atoms, 128 k-points, 363-point k-mesh for the density and further k-points of its own for the field's response): 69 s on 16 vCPUs (AMD EPYC).", "r²SCAN DFPT Γ-point phonons, permittivity and Born charges with their ground state (8 atoms, 243 k-points, further k-points of its own for the field's response): 29 s on 16 vCPUs (AMD EPYC).", "Together these used 26 vCPU-minutes."]}}